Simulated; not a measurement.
{"formula": "V4Ni2N", "space_group": "Fd-3m", "property": "core-level shift in X-ray photoemission", "of": {"line": "Ni 2p", "reference": "NiAl, in space group 221"}, "method": {"name": "r²SCAN without spin–orbit coupling, with a core electron lifted to the Fermi level on one atom in a supercell of 56 atoms, and the valence electrons relaxed (ΔSCF). Our own script subtracts the reference crystal's result", "program": "VASP 6.6.1", "known_error": "Our only tests on magnets were ten lines of Fe, Co, Ni, NiO, Co₃Sn₂S₂, CuBi₂O₄ and VN (to which r²SCAN gives moments), of which divalent Cu's lay 1.5 eV below the measured one, and the others from 0.7 below to 0.4 above, while in ionic oxides without moments most lines were about 1 eV too high."}, "notes": ["The spins were started in the crystal's antiferromagnetic order. The reference, NiAl, is calculated with no moments allowed, so any shift includes what the moments themselves do.", "A positive shift is a higher binding energy than the reference's. The initial-state part is from the level's depth in the ground state, and the screening part is positive where the hole is screened less well than in the reference. Satellites, vibrations and surfaces are left out.", "The level's depth is from the crystal's own cell, and the screening part from two runs of the supercell with the same settings, with the hole and without. There the hole's atom is a species of its own, and the others may have softer PAW files.", "The reference was calculated at its measured structure."], "caution": "The crystal's structure or ground state is in some doubt; see the notes after the results.", "values": {"binding_energy_from_the_fermi_level_eV": 852.87, "binding_energy_shift_eV": 0.07, "initial_state_part_eV": 0.35, "screening_part_eV": -0.28, "counted_from": "the Fermi level", "reference_counted_from": "the Fermi level"}, "structure": {"origin_choice": 2, "cell": {"a": 10.782}, "sites": [["V", "16c", 0, 0, 0], ["V", "48f", 0.4435, 0.125, 0.125], ["Ni", "32e", 0.2067, 0.2067, 0.2067], ["N", "16d", 0.5, 0.5, 0.5]], "relaxed_in": "r²SCAN", "starting_structure": "a calculated one from the Materials Project"}, "ground_state": {"method": "r²SCAN", "program": "our DFT code", "energy_above_hull_meV_per_atom": 0, "magnetic_order": "antiferromagnetic"}, "notes_on_the_results": {"notes": ["The remaining notes are on the crystal's structure and ground state.", "DFT often gives a metal weak moments that the real one lacks, so this one's may not be real.", "In its magnetic order, a distortion shifts atoms by up to 0.05 Å, which is averaged out in the structure that is given."]}, "run_times": {"this_property": ["VASP, r²SCAN ground state with its core levels (56 atoms, 150 k-points, spin-polarised): 10 h on 32 vCPUs (AMD EPYC).", "VASP, r²SCAN ground state with its core levels (2 atoms, 8,788 k-points): 33 s on 16 vCPUs (Intel Xeon).", "VASP, r²SCAN ΔSCF core-level binding energy from a ground state and a core-hole run, 2 runs: 3.7 min (32 atoms, 4×4×4 k-mesh) and 81 min (56 atoms, 36 k-points, spin-polarised) on 16 vCPUs (AMD EPYC).", "Together these used 347 vCPU-hours.", "Its runs, timed or not, include those on its reference."]}}